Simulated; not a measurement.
{"property": "capture of carriers at a defect's level", "host": "α-Al₂O₃", "formula": "Al2O3", "space_group": "R-3c", "defect": "C on a site of O next to Ge on a site of Al", "symbol": "C_O–Ge_Al", "level": "(+1/0)", "series": ["Capture at the levels of C_O–Ge_Al in α-Al₂O₃", "Capture at the (+1/0) level of C_O in α-Al₂O₃, alone and with a neighbouring defect", "Capture at the (+1/0) level of Ge_Al in α-Al₂O₃, alone and with a neighbouring defect"], "method": "Every value is calculated by DFT, and not measured, in our plane-wave PAW DFT code. Each is under its method's name: the screened hybrid HSE06; DD-r²SCAN, which is r²SCAN with a share of 1/ε∞ = 0.322 of unscreened exact exchange; the middle-range hybrid HISS; or plain r²SCAN, whose gap is too narrow. The cell has 190 sites, on r²SCAN's lattice, with one mean-value k-point and smooth cutoffs centred on 510 eV (HSE06 and HISS) and 540 eV (DD-r²SCAN and r²SCAN). Each charge's start came from a search of many sites, shapes and spins in r²SCAN and HSE06, on an earlier build. HSE06 relaxed those starts. To find two states that a downhill path joins, one charge's structure is then given the other charge and relaxed. Each method relaxed both states at those spins, and followed each along the line through the minima, with closed shells kept unpolarised. Lower electronic states were searched for at both minima's structures, and not at the other points. The points take a looser SCF tolerance than the default, which moved a test's energy by under 0.2 meV. Where the carrier leaves its orbital on the defect, the difference of the two curves is extended as a straight line. Levels have Kumagai and Oba's correction (Phys. Rev. B 89, 195205), and count from that method's own band edges. The ions beyond the cell are added, as a second vibration that a point charge displaces, to the relaxation energies, Huang–Rhys factors, light, barriers and cross-sections. Cross-sections follow Alkauskas, Yan and Van de Walle (Phys. Rev. B 90, 075202), on each method's anharmonic curves. All take HSE06's electron–phonon coupling with the bands within 26 meV of the edge, uncorrected for the cell's charge, and a point charge's Sommerfeld factor at HSE06's harmonic mean mass. That analysis is by our own code. There is no spin–orbit coupling, dispersion term, vibrational entropy or narrowing of the gap by vibrations.", "lab_check": {"result": "This kind missed most of the marks that were set before it was compared with measurements. Only its levels passed. The figures are HSE06's, mostly for Si, Ge and GaN, and no gate oxide or silicon nitride was checked.", "levels": "Passed in HSE06 and DD-r²SCAN, and missed in the other two. 55 of 57 were found, and missed by 0.13 eV on average (10% of the gap), and by up to 0.67. DD-r²SCAN's missed by 0.13, HISS's by 0.18 and r²SCAN's by 0.28. Differences within a host missed by 0.14 eV, which is 90% of their mean size, though those over 0.2 eV had the right sign in 93% of pairs. The only three in oxides (Ga₂O₃ and ZnO) were all about 0.4 eV too shallow (34 to 71% of their depth). HSE06's gaps of GaN and AlN are 8% too narrow, and the other hybrids' 5 to 16% too wide. Oxides' gaps may be further off.", "relaxation_energies": "Missed. 20 were too large by 0.17 eV on average (53% of the measured mean), as an offset and not a factor, and the other hybrids' were larger still. In GaN about 0.07 eV of that comes from how the measured ones are defined. Changes within a host were good to 28%, and those over 0.1 eV had the right sign in 96% of pairs. Ten phonon energies were 37% too low, largely as they leave out the ions beyond the cell.", "light": "Missed. All 16 energies were too low, by 0.45 eV on average (17%; DD-r²SCAN's missed by 12% and HISS's by 11%) and by up to 1.3 in ZnO, though changes over 0.2 eV within a host all had the right sign. Ten widths in GaN were within 11% on average, but their order was unreliable.", "cross_sections": "Missed badly. 30 of 44 got a value. The 16 that release under three times their relaxation energy were off by a median factor of 10, and by up to 10⁵. The other 14 were off by a median factor of about 6,000, and by up to 10¹⁰ or more, nearly all too low, as were all 7 at attractive centres.", "barriers": "Missed. The cross-sections' own had a value for only 11, which missed by 0.02 eV on average, or as much as their size. Of the 16 classical barriers on the curves, 8 were under 0.1 eV, and the rest were 0.12 to 2.3 eV. So a high barrier or a small cross-section here doesn't show that the real capture is slow."}, "known_error": "A random sample, of 69 levels of 25 defects, was repeated in HSE06 in a cell about twice as large, at one k-point. In gaps over 2 eV the levels moved by 0.3% of the gap on average, the relaxation energies by 1.5% of their mean and the barriers by 5% of theirs. In narrower gaps those were 1.3%, 7% and 27%, the last mostly in a few cases. Cross-sections typically moved under twofold, but at worst by over 10⁵ (in Ge). By the later, fuller set of those repeats, about one in nine distances between the minima, and one in seven Huang–Rhys factors, moved by 10% or more. Searching 26 crossings in all coordinates changed their barriers by about 20% of their mean, and lowered 5 by over 0.1 eV. In a small cell, VASP's HSE06 repeated 172 sums of the two relaxation energies to 0.3% of their mean in the wider gaps, and to 0.5% in the narrower. In one more it ended in another electronic state, and was 55% higher. A barrier that rests on an extended curve is rough. Searching 61 defects again, with three times the random moves, found a lower state at 7 of their 183 stable charges (4%).", "definitions": "Q is the mass-weighted distance along the straight line from the higher charge's minimum (x = 0) to the lower's (x = 1). A charge's relaxation energy is its energy at the other's structure above its own minimum. Its phonon energy is from the cell's curvature along Q about that minimum, and its Huang–Rhys factor counts the phonons in its relaxation. A barrier on the curves is the least classical energy at which the two states meet, with the carrier at its band's edge. Tunnelling or a crossing off the line can make a real activation energy far lower, and a repulsive centre's field adds to it. Marcus's is (released − λ)²/4λ, for the mean relaxation energy λ, where the two are within twofold. A capture is inverted if it releases more than the final charge's relaxation energy. Light's energies are vertical ones, between the level and that band's edge. They're given where they lie in the gap and both charges keep the carrier on the defect, and don't show that it glows. A width is at half height, for a Gaussian. It takes one vibration along the line for all those in the cell, and so is narrower than they would give wherever soft and stiff ones both take part. A cross-section is for direct capture by many phonons alone, into one final structure, and is the coefficient over √(3kT/m), with the density-of-states mass. It leaves out capture through excited or hydrogen-like states, other vibrations, Auger capture and light, so a real one can be far larger. The carrier is taken to be in its band, though many oxides trap holes by themselves. A host's atom between the sites, with an empty site beside it, has sometimes just swung aside by about 1 Å, with its bonds whole. A small v is a vacancy.", "band_gap_eV": {"HSE06": 8.11, "DD-r²SCAN": 10.15, "HISS": 9.45, "r²SCAN": 7.15}, "level_above_valence_band_eV": {"HSE06": 2.74, "DD-r²SCAN": 3.87, "HISS": 3.41, "r²SCAN": 2.0}, "distance_between_the_minima_u½Å": {"HSE06": 1.6, "DD-r²SCAN": 1.64, "HISS": 1.65, "r²SCAN": 1.56}, "longest_move_of_an_atom_Å": {"HSE06": 0.12, "DD-r²SCAN": 0.13, "HISS": 0.13, "r²SCAN": 0.12}, "part_of_each_relaxation_energy_from_ions_beyond_the_cell_eV": 0.39, "states": [{"charge": 1, "net_spin_μB": 2, "structure_in_HSE06": "One Ge lies on a 6-fold site of Al, with 1 C at 1.86 Å and 5 O at 1.86 to 2.03 Å. One C lies on a 4-fold site of O, with 1 Ge at 1.86 Å, 3 Al at 1.98 to 2.19 Å and 1 O at 2.57 Å. Those two atoms are 1.86 Å apart.", "relaxation_energy_eV": {"HSE06": 1.36, "DD-r²SCAN": 1.48, "HISS": 1.5, "r²SCAN": 1.28}, "phonon_energy_meV": {"HSE06": 57, "DD-r²SCAN": 58, "HISS": 58, "r²SCAN": 56}, "Huang_Rhys_factor": {"HSE06": 21.0, "DD-r²SCAN": 22.0, "HISS": 23.0, "r²SCAN": 20.0}}, {"charge": 0, "net_spin_μB": 1, "structure_in_HSE06": "One Ge lies on a 6-fold site of Al, with 1 C at 1.83 Å and 5 O at 1.88 to 2.09 Å. One C lies on a 4-fold site of O, with 1 Ge at 1.83 Å and 3 Al at 1.91 to 2.03 Å. Those two atoms are 1.83 Å apart.", "relaxation_energy_eV": {"HSE06": 1.46, "DD-r²SCAN": 1.56, "HISS": 1.58, "r²SCAN": 1.4}, "phonon_energy_meV": {"HSE06": 60, "DD-r²SCAN": 61, "HISS": 62, "r²SCAN": 60}, "Huang_Rhys_factor": {"HSE06": 21.0, "DD-r²SCAN": 23.0, "HISS": 23.0, "r²SCAN": 20.0}}], "electron_capture": {"reaction": "C_O–Ge_Al(+1) + e⁻ → C_O–Ge_Al(0)", "centre": "attractive", "energy_released_eV": {"HSE06": 5.37, "DD-r²SCAN": 6.28, "HISS": 6.04, "r²SCAN": 5.15}, "barrier_rests_on_an_extended_curve_in": "HSE06, DD-r²SCAN, HISS and r²SCAN", "barrier_on_the_curves_eV": {"HSE06": "over 2.5", "DD-r²SCAN": "over 2.5", "HISS": "over 2.5"}, "Marcus's_barrier_eV": {"HSE06": "over 2.5", "DD-r²SCAN": "over 2.5", "HISS": "over 2.5", "r²SCAN": "over 2.5"}, "emitted_light_eV": {"HSE06": 3.91, "DD-r²SCAN": 4.72, "HISS": 4.46, "r²SCAN": 3.74}, "its_width_at_0_K_eV": {"HSE06": 0.77, "DD-r²SCAN": 0.79, "HISS": 0.79, "r²SCAN": 0.76}, "absorbed_light_that_frees_the_carrier_eV": {"HSE06": 6.74, "DD-r²SCAN": 7.76, "HISS": 7.53, "r²SCAN": 6.42}, "doubts_on_the_cross_section": "In HSE06 the capture releases over three times its relaxation energy, where one vibration gives far too little, and other routes usually take over. An attractive centre often captures much faster through its hydrogen-like states.", "direct_multiphonon_cross_section_at_300_K_cm²": {"HSE06": "under 1e-24", "DD-r²SCAN": "under 1e-24", "HISS": "under 1e-24", "r²SCAN": "under 1e-24"}, "in_HSE06": {"coupling_eV_per_u½Å": 0.017, "coupling_taken_at": "C_O–Ge_Al(0)", "Sommerfeld_factor_at_300_K": 10.0}}, "hole_capture": {"reaction": "C_O–Ge_Al(0) + h⁺ → C_O–Ge_Al(+1)", "centre": "neutral", "energy_released_eV": {"HSE06": 2.74, "DD-r²SCAN": 3.87, "HISS": 3.41, "r²SCAN": 2.0}, "Marcus's_barrier_eV": {"HSE06": 0.31, "DD-r²SCAN": 0.91, "HISS": 0.57, "r²SCAN": 0.08}, "emitted_light_eV": {"HSE06": 1.38, "DD-r²SCAN": 2.39, "HISS": 1.91, "r²SCAN": 0.73}, "its_width_at_0_K_eV": {"HSE06": 0.72, "DD-r²SCAN": 0.75, "HISS": 0.76}, "absorbed_light_that_frees_the_carrier_eV": {"HSE06": 4.2, "DD-r²SCAN": 5.43, "HISS": 4.98, "r²SCAN": 3.41}, "direct_multiphonon_cross_section_at_300_K_cm²": {"HSE06": 1.1e-18, "DD-r²SCAN": 3.8e-23, "HISS": 1.2e-20, "r²SCAN": 1.1e-16}, "its_range_among_the_hybrids_in_decades": 4.5, "in_HSE06": {"coupling_eV_per_u½Å": 0.013, "coupling_taken_at": "C_O–Ge_Al(+1)", "Sommerfeld_factor_at_300_K": 1.0, "coefficient_at_300_K_cm³_per_s": 8.6e-12, "cross_section_cm²": {"150 K": 9.3e-19, "450 K": 1.9e-18}, "its_activation_energy_near_300_K_eV": 0.02}}, "agreement_between_methods": {"the_level_lies": {"in the gap's lower half": "HSE06, DD-r²SCAN, HISS and r²SCAN"}, "the_lower_barrier_on_the_curves_is": {"the hole's": "HSE06, DD-r²SCAN, HISS and r²SCAN"}, "the_electron's_capture_is": {"inverted": "HSE06, DD-r²SCAN, HISS and r²SCAN"}, "the_hole's_capture_is": {"inverted": "HSE06, DD-r²SCAN, HISS and r²SCAN"}, "range_of_λ_among_the_hybrids_as_percent_of_its_mean": 8}, "atoms_in_HSE06": {"orbital_that_takes_the_carrier": "By Löwdin's projections at x = 0.5 and one k-point, which can make like atoms differ, it has 62% on C1 (mostly p) and 6% on O6 (mostly p), and 1% on the half of the atoms that is furthest from the defect.", "bonds_and_near_distances_that_change_most_Å_from_+1_to_0": ["Al3–C1 2.188 → 2.005", "Al2–C1 2.106 → 2.027", "O6–Al4 1.893 → 1.821", "Al1–C1 1.984 → 1.914", "O3–Ge1 1.889 → 1.957", "O5–Ge1 2.026 → 2.089"], "columns": "atom | place at x = 0, in Å from the defect's middle | move to x = 1, in Å | moments at x = 0 and 1, in μB | Bader charges likewise", "nearest_atoms": ["Ge1 | -0.39 0.71 0.45 | 0.07 -0.05 -0.06 | 0.09 0.06 | 2.40 2.30", "C1 | 0.39 -0.71 -0.45 | 0.02 -0.10 0.06 | 1.17 0.58 | -1.36 -1.90", "O1 | -2.05 0.77 -0.40 | 0.01 -0.01 -0.01 | 0.01 0.01 | -1.59 -1.60", "O2 | 0.56 2.08 -0.39 | 0.02 0.02 -0.01 | 0.02 0.00 | -1.58 -1.60", "O3 | -1.10 1.90 1.74 | 0.03 -0.01 -0.02 | 0.00 0.00 | -1.59 -1.61", "Al1 | 2.16 -0.76 -1.36 | -0.06 0.05 0.06 | 0.10 0.04 | 2.56 2.55", "O4 | 1.11 0.68 1.79 | 0.02 0.01 0.01 | 0.02 0.02 | -1.63 -1.64", "O5 | -1.09 -0.63 1.80 | -0.02 0.00 0.03 | 0.02 0.00 | -1.63 -1.65", "Al2 | -0.30 -2.16 -1.81 | 0.01 0.01 0.07 | 0.08 0.06 | 2.57 2.57", "Al3 | -0.39 -2.18 0.97 | -0.01 0.06 -0.07 | 0.10 0.05 | 2.57 2.56", "O6 | -1.77 -2.10 -0.40 | -0.09 -0.06 -0.02 | 0.07 0.01 | -1.70 -1.73", "Al4 | -2.74 -3.50 0.42 | -0.01 -0.01 0.00 | 0.01 0.00 | 2.59 2.59"]}, "curves_in_HSE06": {"columns": "x | Q in u½Å | the cell's energy in eV above its own minimum, of C_O–Ge_Al(+1) | of C_O–Ge_Al(0). Brackets mark a point that the curve leaves out, as one charge's electrons are changing their state there or before it, and a dash one that wasn't obtained.", "points": ["-1.64 | -2.62 | 2.597 | (6.862)", "-1.20 | -1.92 | 1.398 | 4.900", "-0.79 | -1.25 | 0.599 | 3.290", "-0.38 | -0.61 | 0.140 | 1.996", "0.00 | 0.00 | 0.000 | 1.064", "0.25 | 0.40 | 0.061 | 0.604", "0.50 | 0.80 | 0.243 | 0.271", "0.75 | 1.20 | 0.546 | 0.068", "1.00 | 1.60 | 0.969 | 0.000", "1.36 | 2.17 | 1.780 | 0.144", "1.73 | 2.76 | 2.860 | 0.605", "2.11 | 3.36 | (4.114) | 1.406", "2.50 | 3.98 | – | 2.607"]}, "host_crystal": {"primitive_cell_Å": ["-4.7596 0.0000 0.0000", "2.3798 -4.1219 0.0000", "-2.3798 1.3740 4.3321"], "supercell_matrix": [[-2, -3, -1], [0, 2, -1], [3, 0, -1]], "nearest_image_Å": 12.7, "means_over_directions_in_r²SCAN": {"optical_permittivity": 3.1, "static_permittivity": 10.1, "mean_longitudinal_optical_phonon_meV": 108}, "masses_of_one_band_and_valley_in_HSE06": {"electron": {"density_of_states": 0.38, "harmonic_mean": 0.38}, "hole": {"density_of_states": 2.1, "harmonic_mean": 0.9}}}, "run_times": ["HSE06 relaxation and search for lower electronic states in our DFT code, 3 runs (190 atoms): 22 to 33 s each on one H100.", "HSE06 in our DFT code: both charges' relaxations, the points of both curves, and the searches for lower electronic states (190 atoms): 215 s on one H100.", "HSE06 relaxation of the perfect supercell, and band edges in the primitive cell, in our DFT code (190 atoms): 22 s on one H200.", "HSE06 electron–phonon couplings with the band edges in our DFT code (190 atoms): 194 s on one H100.", "DD-r²SCAN in our DFT code: both charges' relaxations, the points of both curves, and the searches for lower electronic states (190 atoms): 312 s on one H100.", "DD-r²SCAN relaxation of the perfect supercell, and band edges in the primitive cell, in our DFT code (190 atoms): 14 s on one H200.", "HISS in our DFT code: both charges' relaxations, the points of both curves, and the searches for lower electronic states (190 atoms): 457 s on one H100.", "HISS relaxation of the perfect supercell, and band edges in the primitive cell, in our DFT code (190 atoms): 28 s on one H200.", "r²SCAN in our DFT code: both charges' relaxations, the points of both curves, and the searches for lower electronic states (190 atoms): 1,048 s on 32 vCPUs (AMD EPYC 9755).", "r²SCAN relaxation of the perfect supercell, and band edges in the primitive cell, in our DFT code (190 atoms): 12 s on 32 vCPUs (AMD EPYC)."]}